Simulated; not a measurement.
{"formula": "FeOCl", "space_group": "Pmmn", "property": "relaxed structure and ground state", "method": {"name": "r²SCAN", "program": "dft", "in_general": "The crystal is relaxed with density functional theory in a plane-wave PAW code, using r²SCAN, a meta-GGA functional, with spin. DFT starts from a learned potential's guess (PET-MAD or PET-OMat) where that lies near the starting structure, and from the starting structure too where the guess goes far. A few collinear magnetic orders are tried wherever a moment survives, and the relaxation keeps the starting symmetry unless such an order lowers it. All this is at 0 K, for perfectly ordered crystals, without zero-point energy, spin–orbit coupling, a Hubbard U or long-range dispersion forces."}, "caution": "Some of these results are doubtful; see the notes after them.", "values": {"volume_Å3_per_atom": 16.88, "density_g_per_cm3": 3.52, "formation_energy_eV_per_atom": -1.425, "cohesive_energy_eV_per_atom": 4.36, "band_gap_eV": 1.31, "least_direct_gap_eV": 1.41, "magnetic_order": "antiferromagnetic", "net_spin_moment_μB_per_formula_unit": 0.0, "largest_atomic_spin_moment_μB": 3.74}, "structure": {"origin_choice": 2, "cell": {"a": 3.326, "b": 3.736, "c": 8.153}, "sites": [["Fe", "2a", 0.25, 0.25, 0.1122], ["O", "2b", 0.25, 0.75, 0.0462], ["Cl", "2b", 0.25, 0.75, 0.6806]], "relaxed_in": "r²SCAN", "starting_structure": "a measured one from the Crystallography Open Database", "before_relaxation": {"space_group": "Pmmn", "origin_choice": 2, "cell": {"a": 3.302, "b": 3.78, "c": 7.917}, "sites": [["Fe", "2a", 0.25, 0.25, 0.1157], ["O", "2b", 0.25, 0.75, 0.0483], ["Cl", "2b", 0.25, 0.75, 0.67]]}}, "measured": ["Measured at an unlisted temperature: a = 3.302 Å, b = 3.780 Å and c = 7.917 Å (Lind, Acta Crystallographica B 26, 1058, 1970; COD 2106381). The relaxed volume is 2.5% larger. In the measured cell, the relaxed fractional coordinates put every atom within 0.09 Å of its measured place."], "notes_on_the_results": {"notes": ["Relaxed FeOCl: space group Pmmn, 6 atoms in the primitive cell, 16.88 Å³ per atom, 3.52 g/cm³", "Neighbours: Fe has 4 O (2 at 1.94 and 2 at 2.11 Å) and 2 Cl at 2.37 Å [FeO₄Cl₂ octahedron, angles 80 to 104°]. O has 4 Fe (2 at 1.94 and 2 at 2.11 Å). Cl has 2 Fe at 2.37 Å (89° apart). The shortest Fe–Fe distance is 3.10 Å.", "The strongest bonds, judged by their lengths, form layers, and the shortest contact between those is Cl–Cl at 3.86 Å.", "Formation energy: −1.425 eV per atom, from ferromagnetic bcc Fe (space group Im-3m), O₂ molecules and Cl₂ molecules.", "Cohesive energy: 4.36 eV per atom, from free atoms. The elements' own are Fe 4.67, O 2.84, Cl 1.30. The calculated values leave out spin–orbit coupling, which lowers the cohesive energy of this crystal by 0.03 eV per atom, to 4.33. That estimate has only the changes in the elements' own cohesive energies.", "Magnetism: antiferromagnetic, with no net moment. Spins are opposed in half of the Fe–Fe pairs at 3.10 Å and in all at 3.33 Å. The spins form alternating (110) layers, 2.5 Å apart. The pairs that O bridges at over 140° are Fe–O–Fe at 3.74 Å (148°), all opposed. The moments within atomic spheres, whose radii are about 0.4 of each atom's shortest bond and so grow with it, are Fe ±3.74 μB.", "This is the lowest state found from nine collinear starts. On the structure relaxed from parallel spins, rougher runs with fewer k-points give the states these energies in meV per Fe, by the share of Fe–Fe pairs that are opposed: this order (half at 3.09 Å, all at 3.28 Å, all at 3.85 Å and half at 6.88 Å), −157; half at 3.09 Å, none at 3.28 Å, all at 3.85 Å and half at 6.88 Å, −156; 1/4 at 3.09 Å, half at 3.28 Å, half at 3.85 Å and 3/4 at 6.88 Å, −91; half at 3.09 Å, all at 3.28 Å, none at 3.85 Å and half at 6.88 Å, −38; parallel, 0. With each relaxed and with the full k-points, this state lies 176 meV per Fe below parallel spins. The list leaves out further states, from −28 up.", "By our own fit to the orders' energies, the couplings compete. So a non-collinear order, which this search leaves out, may be lower.", "This order strains the crystal by up to 0.6%, which is averaged out in the structure above.", "Band gap (r²SCAN): 1.31 eV, indirect. The least direct gap is 1.41 eV. That is in the zone of the magnetic cell, which is twice as large as the crystal's primitive cell and folds its bands."], "on_the_method": {"caveats": ["By our own fit to the orders' energies, the couplings compete. So a non-collinear order, which this search leaves out, may be lower."]}}, "run_times": {"this_calculation": ["r²SCAN single point, 14 runs: from 3 s (6 atoms, 120 k-points, light settings) to 66 s (12 atoms, 72 k-points, spin-polarised, light settings) on 4 vCPUs, summing to 5.4 min.", "r²SCAN single point (24 atoms, 32 k-points, spin-polarised, light settings): 19 s on 16 vCPUs (Intel Xeon).", "r²SCAN relaxation (6 atoms, 180 k-points, spin-polarised, 11 steps): 83 s on 4 vCPUs (Intel Xeon).", "r²SCAN relaxation, 5 runs (spin-polarised): from 19 s (12 atoms, 192 k-points, 2 steps) to 1.9 min (12 atoms, 40 k-points, 14 steps) on 16 vCPUs (Intel Xeon), summing to 4.5 min.", "r²SCAN single point with band energies, 3 runs (12 atoms, 192 k-points, spin-polarised): from 11 s (bands at 30 k-points) to 26 s (bands at 124 k-points) on 16 vCPUs, summing to 49 s.", "Together these used 1.9 vCPU-hours."]}}